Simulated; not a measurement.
{"formula": "SrY2Zn3", "space_group": "P4/mmm", "property": "optical response and colour of a metal", "method": {"name": "r²SCAN", "program": "dft", "known_error": "In our tests on 21 metals, its reflectance near 633 nm missed the measured one by 4 percentage points in the median, but by 19 to 28 in copper, TiN and AuAl₂, and in an earlier test by 38 in VN."}, "notes": ["The spectrum is that of independent particles, without local fields or spin–orbit coupling. The free electrons' damping isn't calculated, but taken as 0.1 eV. The transitions between bands are smeared by 0.1 eV, and their lifetimes, which would smooth peaks and dips, are left out.", "A reflectance is a flat surface's at normal incidence, and the colour is that of its mirror reflection in daylight. They and ε are means over polarisations. The film is free-standing and has that mean ε, and the sunlight is AM1.5G. The sphere is far smaller than the wavelength, and a value for a range is a mean over photon energy.", "The lowest plasmon is taken as the first energy at which ε₁ rises through zero with an ε₂ under 2, or under 5 if that zero is sharp. The strongest peak of energy loss can lie far higher. Over 8 eV ε₁ often grazes zero, so the plasmon can be many eV wide, and another zero could have counted. Its energy hasn't been tested against measurement."], "values": {"unscreened_plasma_energy_of_free_electrons_eV": 3.66, "least_unscreened_plasma_energy_over_polarisations_eV": 2.42, "polarisation_of_plasmon_and_onset": "across c", "lowest_plasmon_eV": 11.98, "interband_onset_eV": null, "reflectance_percent": {"450 nm": 50, "550 nm": 49, "633 nm": 52, "650 nm": 53}, "permittivity_at_633_nm": {"ε1": -2.3, "ε2": 15}, "interband_ε2": {"0.5 eV": 58, "0.75 eV": 29, "1 eV": 25, "1.25 eV": 20, "1.5 eV": 19, "2 eV": 14, "3 eV": 11, "5 eV": 4.0}, "plasmonic_quality_−ε1/ε2_at_633_nm": 0.16, "colour_CIELAB": {"L*": 76, "a*": 1, "b*": -1, "C*": 2}, "sunlight_absorbed_by_an_opaque_piece_percent": 43, "daylight_through_a_10_nm_film_percent": 31, "width_of_hyperbolic_range_eV": 0.0, "absorption_of_a_small_sphere_in_water_um2_per_um3": {"400 to 700 nm": 20, "700 to 1350 nm": 7.2}, "mean_interband_ε2_from_800_to_2500_nm": 28}, "structure": {"cell": {"a": 3.657, "c": 11.017}, "sites": [["Sr", "1a", 0, 0, 0], ["Y", "2g", 0, 0, 0.3417], ["Zn", "1d", 0.5, 0.5, 0.5], ["Zn", "2h", 0.5, 0.5, 0.1977]], "relaxed_in": "r²SCAN", "starting_structure": "a calculated one from the Alexandria database"}, "ground_state": {"method": "r²SCAN", "program": "dft", "energy_above_hull_meV_per_atom": 46, "magnetic_order": "none"}, "notes_on_the_results": {"notes": ["The free electrons' plasma energy is 3.66 eV (4.1 across c and 2.4 along c). The plasmon is given for light polarised across c, where the crystal conducts best. With the transitions between bands, the lowest plasmon lies at 11.98 eV, where that polarisation's ε₁ rises through zero and ε₂, with the free electrons' part, is 0.29.", "For light polarised across c, the ε₂ of the transitions between bands is already over 1 at 0.3 eV, the lowest energy that is looked at, so no onset is given. A clear window, in which it stays under 1 just above the plasmon, is looked for only where the plasmon lies under 5 eV.", "At 633 nm, depending on the polarisation, it reflects 51% across c and 54% along c, a contrast of 3 points.", "The absorption of a small sphere of it in water has no strong, clear peak between 0.5 and 5 eV, but rises to 113 μm² per μm³ by 5 eV. The sphere's plasmon needs ε₁ near −3.5 and a small ε₂.", "From 0.3 eV, the lowest energy that is looked at, to 0.54 eV, ε₁ is negative for one polarisation and positive for another, and that is the widest of several such stretches. But to count as hyperbolic it has to be larger in size than ε₂ in both, and no such range is 0.05 eV wide. Within that stretch it comes nearest at 0.36 eV, where ε is −117 + 105i across c and 36 + 79i along c."]}, "run_times": {"this_property": ["r²SCAN single point with independent-particle optics (6 atoms, 392 k-points, 94 bands, k·p interpolation between the k-points): 61 s on 4 vCPUs (AMD EPYC)."]}}